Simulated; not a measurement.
{"formula": "Al4Cr2O9", "space_group": "P-3c1", "property": "surface energy and band edges", "of": {"face": "(0 0 0 1)", "termination": "Al, with 3 O at 0.83 Å beneath it as cut"}, "method": {"name": "r²SCAN+U (U = 1 eV on Cr) on a slab, with HSE06 for the band edges that are marked so", "program": "dft", "known_error": "Magnets with a gap are untested, and on ten faces of other crystals ionisation energies were on average 0.8 eV too low in r²SCAN and 0.4 eV off in HSE06, and up to 1.7 and 1.1 too low. No slab in those tests had a U."}, "notes": ["The slab was started in the crystal's magnetic order, and no other was tried at the face.", "The band edges are the crystal's own, and leave out the face's states in the gap.", "The moments are sizes, for each element's outermost atoms, however deep those lie. Each is within a sphere whose radius is about 0.4 of its atom's shortest bond, so a change in that bond at the face changes the value by that alone.", "The cut breaks 29.5 Al–O (1.97 Å) bonds per nm², for the two new faces together.", "With a U, the d or f electrons at a face may have several states, and no other was sought.", "The slab is bare and stoichiometric. A learned potential (PET-OMat) chose its cut and starting positions, from which r²SCAN+U relaxed it, with its middle held. A reconstruction may have been missed.", "The remaining notes are on the crystal's structure and ground state.", "In our tests on oxides, the gap in r²SCAN with a U missed measured ones by 0.5 eV on average, and was about as often too wide as too narrow.", "r²SCAN+U can choose the wrong magnetic order, or give one to a crystal that really has none."], "structure": {"cell": {"a": 4.843, "c": 13.16}, "sites": [["Al", "4d", "1/3", "2/3", 0.019], ["Al", "4d", "1/3", "2/3", 0.3176], ["Cr", "4c", 0, 0, 0.1505], ["O", "6f", 0.3191, 0, 0.25], ["O", "12g", 0.0279, 0.3724, 0.9179]], "relaxed_in": "r²SCAN+U (U = 1 eV on Cr)", "starting_structure": "a calculated one from the Alexandria database", "slab": {"atoms": 120, "thickness_A": 26.3, "surface_cell": {"a": 4.84, "b": 8.39, "gamma": 90.0}}}, "values": {"surface_energy_J_per_m2": 1.83, "ionisation_energy_eV": 5.98, "electron_affinity_eV": 2.11, "ionisation_energy_hse06_eV": 6.91, "electron_affinity_hse06_eV": 1.52, "gap_at_face_eV": 3.5, "filled_surface_states_above_valence_top_eV": 0.37, "tensile_surface_stress_averaged_over_directions_N_per_m": -4.1, "outer_atoms_move_out_from_slab_middle_A": {"Al": -0.74}, "moment_within_spheres_of_topmost_atoms_μB": {"Cr": 2.32}, "their_moment_within_spheres_in_the_crystal_μB": {"Cr": 2.41}}, "ground_state": {"method": "r²SCAN+U", "program": "dft", "energy_above_hull_meV_per_atom": 16, "magnetic_order": "antiferromagnetic"}, "notes_on_the_results": {"notes": ["Another cut of this face gives 1.85 J/m², as the mean of its two sides."]}, "run_times": {"this_property": ["The learned potential PET-OMat, first guess at the structure, which DFT may not use (60 atoms): 14 s on 4 vCPUs (Intel Xeon).", "The learned potential PET-OMat, screening and relaxations of candidate slabs, 6 runs: from 9 s (at most 96 atoms) to 8.8 min (at most 200 atoms, 8 faces) on 16 vCPUs, summing to 18 min.", "r²SCAN+U single point, 16 runs (spin-polarised): from 10 s (60 atoms, 6 k-points, cell with vacuum) to 12 min (300 atoms, 6 k-points, cell with vacuum) on 16 vCPUs, summing to 38 min.", "r²SCAN+U relaxation in a fixed cell, 8 runs (spin-polarised, cell with vacuum): from 49 s (120 atoms, 8 k-points, 4 steps) to 15 min (300 atoms, 4 k-points, 5 steps) on 16 vCPUs, summing to 29 min.", "r²SCAN+U single point with band energies, 6 runs (spin-polarised): from 6 s (60 atoms, 12 k-points, bands at 1 k-point) to 27 min (300 atoms, 6 k-points, bands at 14 k-points, cell with vacuum) on 16 vCPUs, summing to 44 min.", "HSE06 single point with band energies (60 atoms, 12 k-points, bands at 6 k-points, spin-polarised): 2.4 min on 32 vCPUs (Intel Xeon).", "HSE06 single point, 4 runs (spin-polarised, cell with vacuum): from 80 s (60 atoms, 6 k-points) to 9.6 min (180 atoms, 2 k-points) on 16 vCPUs, summing to 18 min.", "Together these used 41 vCPU-hours.", "These runs were for 4 cuts of its faces together."]}}